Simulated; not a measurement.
{"formula": "BaSrSb", "space_group": "P4/nmm", "property": "magnetic ground state among collinear orders", "method": {"name": "r²SCAN+rVV10", "program": "dft", "known_error": "On metals with no moment on V to Ni or in an f shell in our tests, it told rightly whether a magnet has a net moment or is an antiferromagnet in 4 of 7, gave moments to 7 of 18 that have no magnetic order, and made weak magnets' moments several times too large. Its competing phases and elements may have used any of our builds. Put on one zero, their energies agreed within 0.13 meV per atom in nine of ten, but about one magnetic run in fifty ended in another state."}, "notes": ["The moments are spins alone, and a site's is that within a sphere whose radius is about 0.4 of its atom's shortest bond.", "The values with spin–orbit coupling rest on a further run, with no atom moved and the spins started along c. All the others leave it out."], "caution": "Some of these results are doubtful; see the notes after them.", "values": {"magnetic_order": "antiferromagnetic", "kind_of_order_is_decided_in_this_method": false, "net_moment_μB_per_formula_unit": 0.0, "site_moments_μB": {"Ba": [0.08, -0.08], "Sr": [0.21, -0.21]}, "with_spin_orbit": {"sizes_of_spin_moments_μB": {"Sr": 0.21}}, "without_it_on_the_same_k_points": {"sizes_of_spin_moments_μB": {"Sr": 0.21}}, "list_of_orders": [{"order": "the ground state's order (spins opposed in all of the Sr–Sr pairs at 9.37 Å)", "energy_meV_per_magnetic_atom": -1.4}, {"order": "parallel spins", "energy_meV_per_magnetic_atom": 0}, {"order": "no moments", "energy_meV_per_magnetic_atom": 258}]}, "structure": {"origin_choice": 2, "cell": {"a": 5.062, "c": 9.386}, "sites": [["Ba", "2c", 0.25, 0.25, 0.356], ["Sr", "2a", 0.75, 0.25, 0], ["Sb", "2c", 0.25, 0.25, 0.7424]], "relaxed_in": "r²SCAN+rVV10", "starting_structure": "a calculated one from the Alexandria database"}, "ground_state": {"method": "r²SCAN+rVV10", "program": "dft", "energy_above_hull_meV_per_atom": 51}, "notes_on_the_results": {"notes": ["By their coarse meshes of k-points, the list's energies can be several meV off.", "The crystal lies 51 meV per atom above another structure of this formula, one from our own calculations in space group I4/mmm.", "The magnetic order is undecided, since the lowest states are too close to rank with confidence. One of them has a net moment of 1.0 μB per formula unit, and the values are for another. Spins are parallel out to 8.00 Å, and opposed in all of the Sr–Sr pairs at 9.39 Å and in all at 10.05 Å. The spins form alternating (001) layers, 9.4 Å apart. DFT often gives a metal weak moments that the real one lacks, so this one's may not be real.", "This is the lowest state found from ten collinear starts. The list's distances and energies, per Sr, are from rougher runs with fewer k-points, on the structure relaxed from parallel spins. With the two compared states relaxed and with the full k-points, this state lies 2.0 meV per Sr below parallel spins.", "The ground state's bands, in r²SCAN+rVV10, touch or overlap only slightly, and that functional can close a real gap."]}}